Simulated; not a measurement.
{"formula": "Mn3Al9Si", "space_group": "P6_3/mmc", "property": "orbital make-up of the electronic states", "method": {"name": "r²SCAN, with Löwdin's projections of the states", "program": "our DFT code", "known_error": "In our tests on 61 crystals, our DFT code and VASP agreed within 0.05 eV on a centre and 1 point on a share nine times in ten, but another choice of orbitals often changes a share by 10 to 60% of itself, and typically moves a centre by 0.1 eV, or by 0.3 for an early metal's d and 0.7 for a metal's p."}, "notes": ["Our DFT code projects the states on free atoms' orbitals, made orthogonal by Löwdin's method, and our own script averages over energy, so counts and shares are approximate.", "A shell's centre is the mean energy of the middle 80% of its filled states, over all its element's atoms, and its marks are the means around their 10% and 90% points. Its count includes its share of the bonds, so a formally empty shell has one too.", "Energies are from the Fermi level, and states are counted down to −12 eV, or −17 for Al 3p and Si 3p. A shell may have gaps between its marks, so its centre is a mean and needn't be a level. Weight in a distant band can pull a mark far out, and the centre too.", "Densities of states are of both spins, and are converged to about 5%, except beside narrow peaks and in dips. Those at the Fermi level are averaged over about 0.1 eV, so beside a steep edge they take in its tail.", "The rest of the states lies in shells that aren't named, such as most elements' outer s, or in no orbital, as between the atoms. Most metals' empty p shells aren't projected on, so their neighbours' counts and shares take in part of that weight.", "The remaining notes are on the crystal's structure and ground state.", "r²SCAN can give a metal moments that are too large, or that the real one lacks, and can choose the wrong order."], "values": {"filled_shells": {"Mn 3d": {"electrons_per_atom": 6.1, "centre_eV": -2.15, "lower_mark_eV": -4.5, "upper_mark_eV": -0.6}, "Al 3p": {"electrons_per_atom": 2.2, "centre_eV": -4.34, "lower_mark_eV": -8.9, "upper_mark_eV": -1.1}, "Si 3p": {"electrons_per_atom": 2.9, "centre_eV": -4.93, "lower_mark_eV": -8.2, "upper_mark_eV": -1.9}}, "states_at_the_fermi_level_per_eV_per_atom": 0.38, "mean_states_per_eV_per_atom_in_ranges_from_the_fermi_level": {"−1.5 to 0 eV": 0.51, "−0.3 to 0 eV": 0.37, "0 to 0.3 eV": 0.34, "0 to 1.5 eV": 0.47}, "shares_at_the_fermi_level_percent": {"Mn 3d": 45, "Al 3p": 34, "Si 3p": 4, "the rest": 17}, "states_at_the_fermi_level_per_eV_per_atom_of_its_element": {"Mn 3d": 0.73, "Al 3p": 0.19, "Si 3p": 0.18}}, "structure": {"cell": {"a": 7.467, "c": 7.682}, "sites": [["Mn", "6h", 0.1166, 0.2332, 0.25], ["Al", "6h", 0.4573, 0.9146, 0.25], ["Al", "12k", 0.2025, 0.405, 0.5619], ["Si", "2a", 0, 0, 0]], "relaxed_in": "r²SCAN", "starting_structure": "a calculated one from the Materials Project"}, "ground_state": {"method": "r²SCAN", "program": "our DFT code", "energy_above_hull_meV_per_atom": 0, "magnetic_order": "ferromagnetic"}, "notes_on_the_results": {"notes": ["Within 1.5 eV of the Fermi level the density of states, per eV and atom and averaged over about 0.1 eV, is highest (0.76) at +1.35 eV. Within 1.5 eV of the Fermi level it is lowest (0.29) at +0.30 eV."]}, "run_times": {"this_property": ["Our DFT code, r²SCAN single point with density of states (26 atoms, 180 k-points, 900-point k-mesh for the density of states, spin-polarised): 35 s on 16 vCPUs (AMD EPYC)."]}}